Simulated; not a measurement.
{"formula": "NaSr2DyF8", "space_group": "I-4m2", "property": "band gap", "method": {"name": "HSE06, without phonons or spin–orbit coupling", "program": "our DFT code"}, "notes": ["Real 4f levels can lie within the gap, and absorb light below it.", "Coordinates of k are in the reciprocal axes of the conventional cell.", "The remaining notes are on the crystal's structure and ground state.", "Dy is calculated as trivalent, with its 4f electrons held in the core, so their moment and levels are left out. Its PAW file is pslibrary's, regenerated with an added f projector that was set by agreement with VASP."], "values": {"band_gap_eV": 8.95, "gap_type": "indirect", "valence_top_at": "zone-boundary point k = (0, 0, 1)", "conduction_bottom_at": "Γ", "least_direct_gap_eV": 8.98, "least_direct_gap_at": "Γ"}, "structure": {"cell": {"a": 5.607, "c": 11.215}, "sites": [["Na", "2a", 0, 0, 0], ["Sr", "2b", 0, 0, 0.5], ["Sr", "2c", 0, 0.5, 0.25], ["Dy", "2d", 0, 0.5, 0.75], ["F", "16j", 0.2361, 0.2645, 0.6317]], "relaxed_in": "r²SCAN", "starting_structure": "a calculated one from the Alexandria database"}, "ground_state": {"method": "r²SCAN", "program": "our DFT code", "energy_above_hull_meV_per_atom": 25, "band_gap_eV": 7.53, "magnetic_order_without_4f_moments": "none"}, "notes_on_the_results": {"on_the_method": {"known_error": "In our tests on 19 halides to which it gave over 6 eV, HSE06 was 2 eV narrower than the measured gap on average."}}, "run_times": {"this_property": ["Our DFT code, HSE06 single point with band energies (12 atoms, 32 k-points, bands at 3 k-points): 28 s on 16 vCPUs (Intel Xeon)."]}}